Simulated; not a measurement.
{"formula": "Mg3TeO6", "space_group": "R3", "property": "infrared spectrum", "method": {"name": "r²SCAN, from the harmonic vibrations at Γ and the Born charges", "program": "dft", "known_error": "In our tests of r²SCAN on 200 measured infrared and Raman lines of 41 crystals, half of the frequencies were within 1.6% and nine in ten within 7%, soft ones worst, but no intensity was compared with a measurement."}, "notes": ["By symmetry, the optical modes are 9A + 9E, seen in both Raman and infrared spectra.", "Only a few kinds of bond are examined in naming a mode's motion, so it may also stretch others.", "The lines are at their harmonic, transverse frequencies. Stability away from Γ wasn't calculated. Intensities are areas, averaged over directions and for a mole of the formula as it's written. A relative one has the largest as 100. Brackets give the direction of the field that is absorbed. Only the main shares of the kinetic energy are given.", "The values leave out spin–orbit coupling.", "The remaining notes are on the crystal's structure and ground state.", "The gap in r²SCAN is typically 20 to 30% too narrow, by our tests."], "caution": "Some of these results are doubtful; see the notes after them.", "structure": {"cell": {"a": 5.146, "c": 13.839}, "sites": [["Mg", "3a", 0, 0, 0], ["Mg", "3a", 0, 0, 0.2104], ["Mg", "3a", 0, 0, 0.4938], ["Te", "3a", 0, 0, 0.6991], ["O", "9b", 0.0352, 0.6983, 0.7698], ["O", "9b", 0.0451, 0.372, 0.2761]], "relaxed_in": "r²SCAN", "starting_structure": "a calculated one from the Open Quantum Materials Database"}, "values": {"infrared_active_lines": 18, "strongest_line_cm-1": 454, "its_intensity_km_per_mol": 1229, "total_intensity_km_per_mol": 6114, "highest_polar_longitudinal_frequency_cm-1": 771, "lines": [{"frequency_cm-1": 224, "symmetry": "A (∥ c)", "relative_intensity": 5, "raman_active": true, "kinetic_energy": "Mg 77%, Te 16%"}, {"frequency_cm-1": 269, "symmetry": "E (⊥ c)", "relative_intensity": 9, "raman_active": true, "kinetic_energy": "O 62%, Mg 34%"}, {"frequency_cm-1": 289, "symmetry": "E (⊥ c)", "relative_intensity": 9, "raman_active": true, "kinetic_energy": "O 46%, Mg 43%"}, {"frequency_cm-1": 294, "symmetry": "A (∥ c)", "relative_intensity": 69, "raman_active": true, "kinetic_energy": "O 57%, Mg 40%"}, {"frequency_cm-1": 311, "symmetry": "A (∥ c)", "relative_intensity": 0, "raman_active": true, "kinetic_energy": "Mg 92%"}, {"frequency_cm-1": 319, "symmetry": "E (⊥ c)", "relative_intensity": 33, "raman_active": true, "kinetic_energy": "O 60%, Mg 29%"}, {"frequency_cm-1": 339, "symmetry": "E (⊥ c)", "relative_intensity": 4, "raman_active": true, "kinetic_energy": "Mg 80%, O 19%"}, {"frequency_cm-1": 401, "symmetry": "E (⊥ c)", "relative_intensity": 34, "raman_active": true, "kinetic_energy": "Mg 55%, O 34%"}, {"frequency_cm-1": 409, "symmetry": "A (∥ c)", "relative_intensity": 13, "raman_active": true, "kinetic_energy": "O 56%, Mg 35%", "motion": "stretches Mg–O"}, {"frequency_cm-1": 418, "symmetry": "A (∥ c)", "relative_intensity": 0, "raman_active": true, "kinetic_energy": "O 97%"}, {"frequency_cm-1": 439, "symmetry": "A (∥ c)", "relative_intensity": 20, "raman_active": true, "kinetic_energy": "O 68%, Mg 20%", "motion": "stretches Mg–O"}, {"frequency_cm-1": 454, "symmetry": "E (⊥ c)", "relative_intensity": 100, "raman_active": true, "kinetic_energy": "O 70%, Mg 23%", "motion": "stretches Mg–O"}, {"frequency_cm-1": 529, "symmetry": "E (⊥ c)", "relative_intensity": 90, "raman_active": true, "kinetic_energy": "O 85%", "motion": "stretches Mg–O"}, {"frequency_cm-1": 547, "symmetry": "A (∥ c)", "relative_intensity": 16, "raman_active": true, "kinetic_energy": "O 88%"}, {"frequency_cm-1": 604, "symmetry": "E (⊥ c)", "relative_intensity": 9, "raman_active": true, "kinetic_energy": "O 98%", "motion": "stretches Te–O and Mg–O"}, {"frequency_cm-1": 652, "symmetry": "A (∥ c)", "relative_intensity": 40, "raman_active": true, "kinetic_energy": "O 92%", "motion": "stretches Te–O"}, {"frequency_cm-1": 675, "symmetry": "E (⊥ c)", "relative_intensity": 46, "raman_active": true, "kinetic_energy": "O 94%", "motion": "stretches Te–O and Mg–O"}, {"frequency_cm-1": 719, "symmetry": "A (∥ c)", "relative_intensity": 0, "raman_active": true, "kinetic_energy": "O 100%", "motion": "stretches Te–O"}]}, "ground_state": {"method": "r²SCAN", "program": "dft", "energy_above_hull_meV_per_atom": 10, "magnetic_order": "none"}, "notes_on_the_results": {"notes": ["The second strongest line, at 529 cm⁻¹, is 90% as strong as the strongest, so a small error could make them change places.", "The Born charges, as means over directions and each element's atoms, are 2.14 for Mg, 4.67 for Te and −1.85 for O. A line's dipole needn't follow from the mean Born charges, since their principal values run from 1.57 to 2.43 for Mg and from −2.48 to −1.44 for O.", "The remaining notes are on the crystal's structure and ground state.", "The crystal lies 10 meV per atom above another structure of this formula, one from the Materials Project in space group R-3."]}, "run_times": {"this_property": ["r²SCAN DFPT Γ-point phonons, permittivity and Born charges with their ground state (10 atoms, 98 k-points, further k-points of its own for the field's response): 26 s on 16 vCPUs (Intel Xeon)."]}}